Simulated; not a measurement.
{"material": "amorphous SiO₂/largely crystalline HfO₂ with an oxide layer of 50% W and 50% Zr, at 10.9×10¹⁴ cations/cm²", "family": "thinner and thicker dipole layers between amorphous silica and largely crystalline hafnia", "design": {"dopant": "Zr", "codopant": "W", "share": 50, "cations": 12}, "added_cations_1e14_per_cm2": {"W": 5.44, "Zr": 5.44}, "method": "Learned potentials made this structure. NEP89 quenched the two films, and PET-MAD relaxed them, and then, with every mass set to 25 u, melted the middle of the stack at 5000 K, held it at 3200 K for 4.5 ps, cooled it to 1400 K in 9 ps and then to 100 K, and relaxed it. r²SCAN at 500 eV (PAW, Γ point, dipole correction) then relaxed it for up to 12 steps, towards 0.12 eV/Å. Atoms tagged 0 stayed where the potentials put them, and those tagged 2 moved as one body. The undoped stacks' and crystalline oxides' values were calculated beforehand in the DFT code, with the same PAW files. A threshold shift is the vacuum step of a blank, which is the same stack with a layer of HfO₂, less this stack's. The blank's layer has as many cations as this one. What HSE06 adds to the blank is taken from a blank with eight. No cell was tested for whether bonds still join the silica to the hafnia.", "check_against_measurements": "At this dose the method failed its check. With La, Al and Y, mean shifts from the blank were 0.37 V off, where predicting no shift gives 0.29, though the three came out in the measured order. From the stack with no layer, which wasn't the check's zero, they were 0.20 V off. The measured values were interpolated or scaled from other doses, and the other elements and quantities are unchecked at this one. No measured shift was compared for W. No measured shift was compared for Zr.", "limits": "There is no silicon channel, gate metal or fixed charge, and the layer was put at the interface by hand. The potentials have no explicit long-range electrostatics. PET-MAD's energies favour large dipoles more than r²SCAN's do, so it probably exaggerates differences between layers. The slab's free faces can set its gap. The melt's height is fixed by an assumed volume for each oxide, which the added thickness mostly repeats.", "note": "This is one small glass. Its step scatters from glass to glass by 0.6 to 1.2 V, depending on the layer, so only the mean of many is a prediction. A state's shares are as the DFT code divides it among the atoms, and another division would give other shares.", "zero_of_the_shifts": "The blank only adds HfO₂ to HfO₂, which should shift nothing, yet its vacuum step lies 0.41 ± 0.05 V from that of the stack with no layer, for an unknown cause. So the zero of these shifts is unsure by about that much, and those from the blank were mostly more negative than the measured ones. This layer's mean shift is negative from the blank and positive from the stack with no layer, so the calculation doesn't show which way it moves a threshold.", "threshold_shift_of_all_cells_V": {"mean": -0.16, "standard_error": 0.068, "cells": 128, "mean_from_the_stack_with_no_layer": 0.25}, "r2SCAN": {"vacuum_step_hafnia_less_silica_eV": -1.555, "slab_gap_eV": 3.13, "highest_filled_state_shares": {"O": 0.95, "Si": 0.0, "Hf": 0.05, "W": 0.0, "Zr": 0.0}, "lowest_empty_state_shares": {"O": 0.41, "Si": 0.0, "Hf": 0.03, "W": 0.48, "Zr": 0.08}, "threshold_shift_V": 0.319, "largest_force_left_eV_per_angstrom": 0.104, "dopants": {"W": {"effective_coordination_number": 4.34, "oxygen_bond_angstrom": 1.816, "share_of_its_oxygens_on_Si": 0.11, "share_of_its_oxygens_on_Hf": 0.37}, "Zr": {"effective_coordination_number": 5.07, "oxygen_bond_angstrom": 2.059, "share_of_its_oxygens_on_Si": 0.07, "share_of_its_oxygens_on_Hf": 0.43}}, "Si_O_Si_bridges": 45, "oxygens_on_one_Si": 6, "O_O_bonds": 0}, "structure_from_the_learned_potentials": {"cell_angstrom": [10.5, 10.5, 32.0], "elements": "O Si O O Si Si O O O O O Si O Si O Si O O Si O O O O Si Si O Si O Si O Si O O O Si Si O O Si O O O Si O Si O Si Si Si O O O Si Si O O O Si O O O O O O O Si O O O O O O O O O Hf Hf O O O O O O O O Hf O O O O O O O Hf O O O O O O Hf Hf O O O O Hf O Hf Hf O O O Hf Hf O O O O Hf O O O Hf O Hf O O O Hf Hf Hf O Hf O Hf O Hf Hf Hf Hf O O Hf W Zr O O O W O O W Zr O O Zr Zr O O O O O O O O O O O O O O O O W O W O O Zr W O O Zr O O", "tags": "100000110010011000101101101111001010101110010001001100001110001000001010212211122222122112221212211112211111122111121221112122222222221111221111111111111111111111111111111111111111111111", "positions_angstrom": [[8.222, 9.562, 9.833], [5.124, 1.172, 6.448], [5.323, 3.706, 8.786], [8.865, 1.651, 6.151], [7.66, 2.62, 6.67], [10.136, 1.412, 7.121], [8.017, 1.033, 12.203], [3.695, 0.636, 10.406], [8.237, 4.099, 6.418], [4.528, 6.225, 8.792], [10.149, 9.955, 12.376], [8.641, 9.618, 8.278], [7.549, 8.554, 5.427], [2.895, 1.805, 13.149], [2.682, 3.289, 12.487], [0.167, 6.698, 8.812], [8.772, 8.165, 7.576], [3.753, 8.69, 9.253], [2.888, 9.994, 9.621], [9.89, 0.076, 8.0], [9.111, 5.897, 12.326], [4.438, 1.344, 12.741], [0.75, 8.021, 8.016], [8.591, 10.11, 12.713], [0.799, 0.103, 11.436], [2.434, 0.303, 8.312], [6.988, 9.012, 10.761], [7.812, 8.781, 12.15], [2.126, 4.135, 11.223], [3.346, 4.477, 10.228], [5.025, 7.752, 8.837], [9.002, 6.321, 5.608], [5.992, 1.891, 10.538], [10.246, 2.674, 8.15], [8.354, 2.643, 12.144], [6.013, 2.256, 8.983], [0.061, 1.019, 10.334], [3.163, 4.462, 7.389], [10.317, 2.528, 9.823], [1.316, 5.403, 11.829], [5.803, 9.968, 11.281], [3.552, 1.296, 6.068], [1.809, 5.321, 7.087], [1.788, 0.878, 12.41], [9.44, 5.14, 6.636], [1.423, 5.681, 8.64], [2.34, 0.419, 6.702], [0.059, 6.432, 11.889], [8.935, 7.883, 5.968], [7.305, 10.165, 7.554], [1.654, 9.524, 10.569], [7.176, 3.678, 12.447], [4.047, 4.688, 8.781], [1.264, 8.144, 6.467], [5.156, 1.198, 8.086], [0.493, 4.634, 6.366], [6.237, 7.84, 9.941], [4.997, 0.856, 11.313], [9.031, 3.015, 10.703], [9.471, 5.82, 8.114], [0.996, 1.225, 6.297], [10.416, 8.448, 5.563], [10.25, 1.478, 15.576], [2.024, 6.709, 6.22], [6.22, 2.295, 5.958], [6.49, 9.203, 6.506], [7.465, 2.416, 8.274], [5.609, 8.139, 7.361], [10.392, 7.051, 10.366], [2.268, 9.375, 6.18], [1.1, 3.343, 10.278], [5.518, 10.246, 5.771], [4.537, 5.032, 26.523], [2.91, 6.876, 20.936], [7.022, 10.281, 24.756], [8.496, 3.282, 26.143], [6.892, 4.955, 21.107], [5.585, 8.585, 22.907], [8.205, 3.193, 20.892], [1.772, 3.278, 24.757], [4.539, 8.53, 26.52], [7.019, 3.283, 24.76], [9.744, 3.29, 24.555], [4.54, 1.531, 26.52], [9.104, 5.67, 17.67], [5.907, 5.032, 25.05], [4.497, 10.284, 24.563], [4.992, 8.865, 18.782], [8.413, 0.257, 20.427], [1.772, 6.778, 24.759], [2.097, 1.526, 26.57], [9.792, 1.534, 26.509], [4.175, 7.13, 16.549], [0.658, 5.029, 25.042], [5.661, 1.52, 22.949], [7.351, 8.533, 26.571], [2.096, 5.026, 26.572], [0.404, 1.448, 22.787], [2.947, 10.09, 20.669], [8.365, 1.422, 22.768], [1.723, 0.904, 16.352], [0.661, 8.528, 25.04], [4.493, 6.784, 24.565], [5.662, 4.945, 22.889], [5.754, 6.533, 20.932], [0.373, 5.026, 22.855], [7.017, 1.523, 21.285], [8.342, 9.348, 17.329], [1.76, 8.501, 21.372], [0.662, 1.528, 25.039], [7.352, 1.531, 26.57], [3.128, 8.618, 22.762], [8.468, 8.493, 22.258], [9.473, 10.212, 22.387], [4.255, 3.373, 22.521], [2.097, 8.53, 26.571], [0.391, 6.827, 20.994], [7.021, 6.781, 24.761], [1.774, 10.279, 24.754], [4.14, 0.273, 19.054], [3.119, 1.624, 22.401], [0.353, 0.487, 18.023], [9.79, 5.034, 26.516], [1.672, 1.42, 21.057], [9.792, 8.53, 26.511], [8.498, 6.78, 26.144], [4.492, 3.287, 24.565], [9.744, 6.783, 24.555], [7.35, 5.031, 26.573], [3.242, 3.278, 26.149], [8.498, 10.28, 26.141], [5.909, 1.531, 25.049], [9.748, 10.282, 24.555], [3.244, 10.278, 26.146], [0.43, 8.557, 22.924], [1.76, 5.151, 21.267], [0.75, 3.264, 20.992], [4.458, 6.856, 22.395], [3.244, 6.778, 26.149], [5.91, 8.532, 25.048], [4.443, 10.236, 22.432], [5.645, 3.154, 20.968], [8.316, 5.102, 22.601], [9.423, 6.801, 22.481], [1.372, 7.803, 14.751], [9.555, 9.993, 18.88], [8.211, 2.884, 16.753], [5.504, 0.231, 20.745], [3.691, 4.4, 17.99], [9.972, 6.313, 19.068], [3.067, 5.048, 22.816], [7.433, 7.289, 14.878], [8.21, 8.73, 15.578], [9.606, 3.253, 22.39], [6.765, 6.835, 17.644], [3.491, 4.153, 20.607], [7.206, 4.743, 16.987], [7.445, 5.448, 13.349], [6.206, 4.397, 18.912], [3.012, 7.451, 14.135], [5.533, 5.916, 13.214], [10.296, 8.042, 18.743], [1.35, 6.672, 16.128], [1.527, 9.491, 15.247], [1.792, 2.701, 17.166], [3.155, 0.018, 17.409], [2.656, 1.64, 14.713], [9.845, 8.151, 15.429], [8.281, 10.076, 14.333], [9.362, 2.833, 13.453], [0.511, 7.46, 13.11], [0.998, 5.314, 18.983], [6.118, 9.181, 16.099], [0.4, 10.141, 20.801], [5.502, 8.028, 17.301], [2.94, 4.622, 15.147], [9.392, 3.016, 15.337], [8.615, 6.075, 20.278], [5.655, 4.893, 15.925], [1.925, 4.562, 16.804], [4.557, 3.435, 19.181], [8.133, 4.636, 15.037], [5.275, 1.909, 18.462], [4.334, 5.903, 14.76], [0.123, 4.179, 15.766], [3.108, 1.98, 19.629]]}, "structure_after_r2SCAN": {"cell_angstrom": [10.5, 10.5, 32.0], "elements": "O Si O O Si Si O O O O O Si O Si O Si O O Si O O O O Si Si O Si O Si O Si O O O Si Si O O Si O O O Si O Si O Si Si Si O O O Si Si O O O Si O O O O O O O Si O O O O O O O O O Hf Hf O O O O O O O O Hf O O O O O O O Hf O O O O O O Hf Hf O O O O Hf O Hf Hf O O O Hf Hf O O O O Hf O O O Hf O Hf O O O Hf Hf Hf O Hf O Hf O Hf Hf Hf Hf O O Hf W Zr O O O W O O W Zr O O Zr Zr O O O O O O O O O O O O O O O O W O W O O Zr W O O Zr O O", "tags": "100000110010011000101101101111001010101110010001001100001110001000001010212211122222122112221212211112211111122111121221112122222222221111221111111111111111111111111111111111111111111111", "positions_angstrom": [[8.248, 9.541, 9.839], [5.124, 1.172, 6.448], [5.323, 3.706, 8.786], [8.865, 1.651, 6.151], [7.66, 2.62, 6.67], [10.136, 1.412, 7.121], [8.038, 0.973, 12.195], [3.732, 0.637, 10.389], [8.237, 4.099, 6.418], [4.528, 6.225, 8.792], [10.195, 9.919, 12.333], [8.641, 9.618, 8.278], [7.549, 8.554, 5.427], [3.0, 1.782, 13.088], [2.679, 3.227, 12.418], [0.167, 6.698, 8.812], [8.772, 8.165, 7.576], [3.753, 8.69, 9.253], [2.909, 9.998, 9.611], [9.89, 0.076, 8.0], [9.287, 5.938, 12.357], [4.535, 1.345, 12.691], [0.75, 8.021, 8.016], [8.647, 10.066, 12.694], [0.867, 0.092, 11.448], [2.434, 0.303, 8.312], [7.017, 8.97, 10.76], [7.836, 8.752, 12.16], [2.144, 4.127, 11.195], [3.371, 4.444, 10.22], [5.025, 7.752, 8.837], [9.002, 6.321, 5.608], [6.047, 1.877, 10.528], [10.246, 2.674, 8.15], [8.475, 2.551, 12.151], [6.013, 2.256, 8.983], [0.176, 1.05, 10.354], [3.163, 4.462, 7.389], [10.334, 2.529, 9.811], [1.438, 5.429, 11.829], [5.834, 9.934, 11.261], [3.552, 1.296, 6.068], [1.809, 5.321, 7.087], [1.867, 0.789, 12.478], [9.44, 5.14, 6.636], [1.423, 5.681, 8.64], [2.34, 0.419, 6.702], [0.21, 6.48, 11.871], [8.935, 7.883, 5.968], [7.305, 10.165, 7.554], [1.697, 9.512, 10.572], [7.369, 3.602, 12.607], [4.047, 4.688, 8.781], [1.264, 8.144, 6.467], [5.156, 1.198, 8.086], [0.493, 4.634, 6.366], [6.254, 7.825, 9.921], [5.056, 0.828, 11.272], [9.015, 2.951, 10.667], [9.471, 5.82, 8.114], [0.996, 1.225, 6.297], [10.416, 8.448, 5.563], [10.708, 1.344, 15.492], [2.024, 6.709, 6.22], [6.22, 2.295, 5.958], [6.49, 9.203, 6.506], [7.465, 2.416, 8.274], [5.609, 8.139, 7.361], [10.446, 7.072, 10.362], [2.268, 9.375, 6.18], [1.053, 3.433, 10.258], [5.518, 10.246, 5.771], [5.349, 4.875, 26.222], [3.686, 6.718, 20.649], [7.834, 10.124, 24.454], [9.308, 3.124, 25.841], [7.667, 4.801, 20.816], [6.378, 8.44, 22.595], [8.982, 3.036, 20.598], [2.584, 3.121, 24.456], [5.351, 8.373, 26.219], [7.831, 3.125, 24.459], [10.556, 3.133, 24.254], [5.352, 1.374, 26.219], [9.711, 5.698, 17.374], [6.719, 4.875, 24.749], [5.309, 10.126, 24.262], [5.286, 8.574, 18.758], [9.126, 0.065, 20.271], [2.584, 6.621, 24.458], [2.909, 1.369, 26.269], [10.604, 1.376, 26.208], [4.593, 7.009, 16.359], [1.47, 4.871, 24.741], [6.455, 1.35, 22.656], [8.163, 8.375, 26.27], [2.908, 4.869, 26.271], [1.2, 1.292, 22.5], [3.68, 9.996, 20.437], [9.16, 1.313, 22.509], [2.229, 0.809, 16.309], [1.473, 8.37, 24.738], [5.305, 6.626, 24.263], [6.459, 4.786, 22.587], [6.542, 6.384, 20.633], [1.172, 4.897, 22.559], [7.777, 1.398, 21.036], [8.86, 9.259, 17.329], [2.544, 8.349, 21.071], [1.474, 1.37, 24.738], [8.164, 1.373, 26.269], [3.923, 8.459, 22.45], [9.268, 8.331, 22.006], [10.241, 10.061, 22.141], [5.028, 3.236, 22.218], [2.909, 8.372, 26.269], [1.167, 6.674, 20.66], [7.833, 6.624, 24.459], [2.586, 10.122, 24.452], [4.866, 0.172, 18.78], [3.9, 1.509, 22.115], [0.947, 0.462, 17.938], [10.602, 4.876, 26.215], [2.431, 1.27, 20.792], [10.604, 8.373, 26.21], [9.31, 6.622, 25.842], [5.304, 3.129, 24.264], [10.556, 6.625, 24.253], [8.162, 4.874, 26.272], [4.054, 3.12, 25.848], [9.31, 10.122, 25.839], [6.721, 1.373, 24.747], [10.559, 10.125, 24.253], [4.056, 10.12, 25.845], [1.239, 8.379, 22.628], [2.539, 5.002, 20.966], [1.523, 3.125, 20.706], [5.249, 6.711, 22.086], [4.056, 6.62, 25.848], [6.722, 8.374, 24.747], [5.225, 10.082, 22.127], [6.413, 3.001, 20.668], [9.109, 4.945, 22.305], [10.23, 6.64, 22.187], [1.735, 7.776, 14.609], [10.229, 9.843, 18.752], [8.736, 2.905, 16.578], [6.27, 0.093, 20.434], [4.437, 4.181, 17.59], [10.687, 6.222, 18.75], [3.844, 4.882, 22.51], [7.835, 7.245, 14.974], [8.609, 8.722, 15.581], [10.383, 3.116, 22.097], [7.181, 6.693, 17.602], [4.277, 4.058, 20.264], [7.834, 4.821, 16.634], [7.678, 5.407, 13.398], [6.929, 4.266, 18.608], [3.34, 7.454, 13.884], [5.899, 6.146, 12.929], [11.051, 7.948, 18.459], [1.752, 6.557, 15.901], [1.98, 9.415, 15.225], [2.338, 2.62, 17.128], [3.769, -0.076, 17.208], [2.922, 1.678, 14.663], [10.245, 8.206, 15.301], [8.461, 10.061, 14.335], [9.656, 2.617, 13.319], [0.77, 7.535, 13.011], [1.682, 5.185, 18.615], [6.557, 9.149, 16.253], [1.136, 9.97, 20.543], [5.886, 7.848, 17.259], [3.537, 4.55, 14.897], [9.922, 2.898, 15.167], [9.381, 5.944, 19.996], [6.384, 5.036, 15.33], [2.52, 4.41, 16.563], [5.316, 3.309, 18.841], [8.883, 4.677, 14.897], [6.004, 1.768, 18.118], [4.735, 5.995, 14.477], [0.787, 3.966, 15.459], [3.884, 1.854, 19.385]]}, "run_times": ["melt and quench of 2 cells with the learned potential PET-MAD, 64 runs (186 atoms): 4,592 to 6,851 s each on 4 vCPUs (AMD EPYC).", "r²SCAN relaxation, 128 runs (186 atoms): 148 to 1,033 s each on 16 vCPUs (AMD EPYC, Intel Xeon).", "HSE06 single point, 4 runs (186 atoms): 611 to 1,264 s each on 16 vCPUs (AMD EPYC, Intel Xeon)."]}